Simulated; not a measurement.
{"formula": "Sr2OTe", "space_group": "Cmcm", "property": "relaxed structure and formation energy", "method": {"name": "r²SCAN+rVV10", "program": "dft"}, "notes": ["A learned potential took the relaxation's first steps, and DFT finished it. No distortion of lower symmetry was looked for, except any that an order of spins or orbitals brings, so the crystal may be unstable against one.", "The values with spin–orbit coupling rest on a further run, with no atom moved. All the others leave it out.", "The hull is built from a list of measured and predicted phases of these elements, in the same method. Most of those were relaxed by a learned potential and then loosely by DFT, which in a few left the potential's cell as it was.", "A label such as Sr1 counts that element's sites, in the structure's order.", "The gap in r²SCAN+rVV10 is typically 20 to 30% too narrow, by our tests."], "structure": {"cell": {"a": 4.262, "b": 14.696, "c": 7.168}, "sites": [["Sr", "4a", 0, 0, 0], ["Sr", "4c", 0, 0.313, 0.25], ["O", "4c", 0, 0.892, 0.25], ["Te", "4c", 0, 0.63, 0.25]], "relaxed_in": "r²SCAN+rVV10", "before_relaxation": {"source": "a calculated one from the Open Quantum Materials Database", "space_group": "Cmcm", "cell": {"a": 4.269, "b": 14.739, "c": 7.251}, "sites": [["Sr", "4a", 0, 0, 0], ["Sr", "4c", 0, 0.3127, 0.25], ["O", "4c", 0, 0.892, 0.25], ["Te", "4c", 0, 0.6296, 0.25]]}}, "values": {"formation_energy_eV_per_atom": -2.444, "energy_above_hull_meV_per_atom": 97, "cohesive_energy_eV_per_atom": 4.75, "band_gap_eV": 2.01, "gap_is_direct": true, "least_direct_gap_eV": 2.01, "density_g_per_cm3": 4.72, "volume_Å3_per_atom": 28.06, "magnetic_order": "none", "formation_energy_with_spin_orbit_eV_per_atom": -2.44, "band_gap_with_spin_orbit_eV": 1.93, "least_direct_gap_with_spin_orbit_eV": 1.93, "dimensions_of_bonding": 3, "is_polar": false, "nearest_neighbours_Å": {"Sr–O": 2.39, "Sr–Te": 3.38}, "neighbours": {"Sr1": "2 O at 2.39 Å (180° apart) and 4 Te at 3.38 Å [SrO₂Te₄ octahedron, angles 78 to 102°]", "Sr2": "2 O at 2.43 Å (123° apart) and 4 Te (2 at 3.43 and 2 at 3.68 Å)", "O": "4 Sr (2 at 2.39 and 2 at 2.43 Å)", "Te": "8 Sr (4 at 3.38, 2 at 3.43 and 2 at 3.68 Å)"}, "shortest_distances_of_other_pairs_Å": {"Sr–Sr": 3.58}, "lowest_mixture_of_other_formulas": [{"formula": "SrO", "space_group": "Fm-3m", "share_of_atoms": 0.5, "formation_energy_eV_per_atom": -3.043, "structure_is_from": "the Materials Project"}, {"formula": "SrTe", "space_group": "Fm-3m", "share_of_atoms": 0.5, "formation_energy_eV_per_atom": -2.04, "structure_is_from": "the Materials Project"}], "energy_above_that_mixture_meV_per_atom": 97}, "notes_on_the_results": {"notes": ["Through its 2 O and 4 Te, Sr1 shares faces with 2 Sr, edges with 8 Sr, and corners with 12 Sr (Sr–Te–Sr 111 to 147°). Through its 2 O and 4 Te, Sr2 shares edges with 12 Sr, and corners with 10 Sr (Sr–Te–Sr 130 to 154°).", "The formation energy is relative to fcc Sr (ferromagnetic in r²SCAN+rVV10, unlike the real metal; the moments lower that metal by about 8 meV per Sr atom), O₂ molecules and trigonal Te.", "Another structure of this formula, one built by analogy with a form of Ba₂OTe, in space group P4/nmm, lies 96 meV per atom below the crystal. That structure has a formation energy of −2.540 eV per atom and 26.8 Å³ per atom, and is listed with 8 atoms in its primitive cell. On its own mesh of k-points, that structure's gap is 2.3 eV in r²SCAN+rVV10.", "No moments survive from a start with parallel spins.", "The band gap is direct, at Γ."], "on_the_method": {"known_error": "On compounds with a large volume per atom in our tests, it missed measured formation enthalpies by 0.06 eV per atom and volumes by 1.7% on average. Its competing phases and elements may have used any of our builds. Put on one zero, their energies agreed within 0.13 meV per atom in nine of ten, but about one magnetic run in fifty ended in another state."}}, "run_times": {"relaxation_and_ground_state": ["The learned potential PET-MAD, first guess at the structure, which DFT may not use (8 atoms): 11 s on 4 vCPUs (Intel Xeon).", "r²SCAN+rVV10 single point, 3 runs (8 atoms): from 6 s (24 k-points) to 13 s (48 k-points, spin-polarised) on 4 vCPUs (AMD EPYC), summing to 28 s.", "r²SCAN+rVV10 relaxation (8 atoms, 48 k-points, 5 steps): 17 s on 4 vCPUs (AMD EPYC).", "r²SCAN+rVV10 single point with band energies, 2 runs (8 atoms, 48 k-points): 9 s (bands at 4 k-points) and 14 s (bands at 71 k-points) on 4 vCPUs (AMD EPYC).", "r²SCAN+rVV10+SOC single point with band energies (8 atoms, 24 k-points, bands at 9 k-points): 8 s on 16 vCPUs (AMD EPYC).", "Together these used 7.4 vCPU-minutes."]}}